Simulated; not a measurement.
{"formula": "MgZrRuSn", "space_group": "F-43m", "property": "elastic stiffness", "method": {"name": "r²SCAN, from the stresses under strains of about 1% with the atoms relaxed, at 0 K", "program": "dft", "known_error": "In our tests of r²SCAN on semiconductors and insulators without moments, the bulk modulus was typically 6% from the measured one (167 crystals), and the shear modulus 4%, mostly too high (57)."}, "notes": ["The constants are the independent ones, in Voigt's notation.", "The first three moduli are a polycrystal's, as Hill's means of Reuss's and Voigt's bounds, and they give the sound speeds and the Debye temperature. The hydrostatic bulk modulus is a single crystal's, in the limit of zero pressure. The minimum conductivity is Cahill's estimate of what vibrations alone would carry in the same solid fully disordered, at high temperature, and isn't the crystal's.", "An elastically stable crystal can still have unstable vibrations.", "The values leave out spin–orbit coupling.", "The remaining notes are on the crystal's structure and ground state.", "In an intermetallic compound, boride, carbide or silicide of a transition metal, the gap in r²SCAN can be too wide as well as too narrow."], "caution": "Some of these results are doubtful; see the notes after them.", "structure": {"cell": {"a": 6.58}, "sites": [["Mg", "4a", 0, 0, 0], ["Zr", "4c", 0.25, 0.25, 0.25], ["Ru", "4b", 0.5, 0.5, 0.5], ["Sn", "4d", 0.75, 0.75, 0.75]], "relaxed_in": "r²SCAN", "starting_structure": "a calculated one from the Open Quantum Materials Database"}, "values": {"bulk_modulus_GPa": 137, "shear_modulus_GPa": 50.2, "young_modulus_GPa": 134, "poisson_ratio": 0.34, "elastically_stable": true, "elastic_constants_GPa": {"C11": 167, "C12": 123, "C44": 85.6}, "density_g_per_cm3": 7.82, "hydrostatic_bulk_modulus_GPa": 137, "bulk_modulus_bounds_GPa": [137, 137], "shear_modulus_bounds_GPa": [40.1, 60.3], "universal_anisotropy_index": 2.5, "bulk_over_shear_modulus": 2.74, "young_moduli_along_x_y_z_GPa": [63.5, 63.5, 63.5], "linear_compressibilities_along_x_y_z_per_TPa": [2.42, 2.42, 2.42], "longitudinal_sound_speed_km_per_s": 5.11, "transverse_sound_speed_km_per_s": 2.53, "mean_sound_speed_km_per_s": 2.84, "debye_temperature_K": 324, "minimum_lattice_thermal_conductivity_W_per_m_K": 0.83}, "ground_state": {"method": "r²SCAN", "program": "dft", "energy_above_hull_meV_per_atom": 111, "magnetic_order": "none"}, "notes_on_the_results": {"notes": ["The crystal is so anisotropic that its polycrystal's shear modulus, and what follows from that, is only a rough guide."]}, "run_times": {"this_property": ["r²SCAN relaxation in a fixed cell for the elastic constants, 2 runs (4 atoms, 7×7×7 k-mesh, 3 steps): 15 to 16 s each on 4 vCPUs (AMD EPYC)."]}}